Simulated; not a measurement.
{"formula": "Bi3Ru3O11", "space_group": "Pn-3", "property": "core-level shift in X-ray photoemission", "of": {"line": "Ru 3d", "reference": "ruthenium, in space group 194"}, "method": {"name": "r²SCAN without spin–orbit coupling, with a core electron lifted to the Fermi level on one atom in a supercell of 68 atoms, and the valence electrons relaxed (ΔSCF). Our own script subtracts the reference crystal's result", "program": "VASP 6.6.1", "known_error": "Our only tests on magnets were ten lines of Fe, Co, Ni, NiO, Co₃Sn₂S₂, CuBi₂O₄ and VN (to which r²SCAN gives moments), of which divalent Cu's lay 1.5 eV below the measured one, and the others from 0.7 below to 0.4 above, while in ionic oxides without moments most lines were about 1 eV too high."}, "notes": ["A positive shift is a higher binding energy than the reference's. The initial-state part is from the level's depth in the ground state, and the screening part is positive where the hole is screened less well than in the reference. Satellites, vibrations and surfaces are left out.", "The level's depth is from the crystal's own cell, and the screening part from two runs of the supercell with the same settings, with the hole and without. There the hole's atom is a species of its own, and the others may have softer PAW files.", "The reference was calculated at its measured structure.", "The remaining notes are on the crystal's structure and ground state.", "Without a U, r²SCAN can turn an insulating oxide or halide with moments into a metal.", "The magnetic orders were compared without spin–orbit coupling, which is strong on Ru, and can change which is lowest.", "r²SCAN can give a metal moments that are too large, or that the real one lacks, and can choose the wrong order."], "caution": "Some of these results are doubtful; see the notes after them.", "structure": {"origin_choice": 2, "cell": {"a": 9.312}, "sites": [["Bi", "4b", 0, 0, 0], ["Bi", "8e", 0.3837, 0.3837, 0.3837], ["Ru", "12g", 0.113, 0.75, 0.25], ["O", "8e", 0.1475, 0.1475, 0.1475], ["O", "12f", 0.59, 0.25, 0.25], ["O", "24h", 0.0364, 0.1002, 0.7561]], "relaxed_in": "r²SCAN", "starting_structure": "a measured one from the Crystallography Open Database"}, "values": {"binding_energy_from_the_fermi_level_eV": 280.97, "binding_energy_shift_eV": 0.97, "initial_state_part_eV": 1.26, "screening_part_eV": -0.28, "counted_from": "the Fermi level", "reference_counted_from": "the Fermi level"}, "ground_state": {"method": "r²SCAN", "program": "our DFT code", "energy_above_hull_meV_per_atom": 0, "magnetic_order": "ferrimagnetic", "kind_of_order_is_decided_in_this_method": false}, "notes_on_the_results": {"notes": ["The spins were started in the crystal's ferrimagnetic order. The reference, ruthenium, is calculated with no moments allowed, so any shift includes what the moments themselves do. The calculated moment on Ru, if it is real, would split the line into a multiplet. That is left out, since the level is averaged over both spins, so a spectrum's tallest peak may lie elsewhere. The hole changes its atom's valence moment from 0.7 to 0.0 μB. A real line then has satellites, and this is the energy of its best screened part.", "A magnetic oxide or halide that has no gap here may be a false metal, whose orbitals can rearrange throughout the supercell once the hole lowers the symmetry, and so make the hole too cheap. A cell of 136 atoms gives the same cost within 0.1 eV, which shows no sign of such a rearrangement. It doesn't tell whether the real crystal has a gap.", "The remaining notes are on the crystal's structure and ground state.", "The magnetic order is undecided, since the lowest states are too close to rank with confidence.", "In its magnetic order, a distortion shifts atoms by up to 0.03 Å, which is averaged out in the structure that is given."]}, "run_times": {"this_property": ["VASP, r²SCAN ground state with its core levels, 2 runs: 35 s (2 atoms, 9,216 k-points) and 1.9 h (68 atoms, 108 k-points, spin-polarised) on 16 vCPUs (AMD EPYC).", "VASP, r²SCAN ΔSCF core-level binding energy from a ground state and a core-hole run, 3 runs: from 7.2 min (36 atoms, 4×4×4 k-mesh) to 2.4 h (136 atoms, 16 k-points, spin-polarised) on 16 vCPUs (AMD EPYC), summing to 3.4 h.", "Together these used 85 vCPU-hours.", "Its runs, timed or not, include those on its reference."]}}